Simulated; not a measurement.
{"formula": "Li2HfS3", "space_group": "C2/m", "property": "band gap", "method": {"name": "HSE06, without phonons or spin–orbit coupling, but for the values that name the coupling", "program": "dft", "known_error": "In our tests on 150 semiconductors to which it gave 1 to 4 eV, HSE06 missed the measured gap by 0.3 eV on average, and was up to about 1 eV too narrow in ionic ones."}, "notes": ["The change that spin–orbit coupling makes to the gap is from HSE06 made self-consistent with it.", "In our tests on 16 gaps under 4 eV, HSE06 with the coupling was 0.2 eV narrower than measured on average, and it can be 1 eV narrower in an ionic crystal.", "Coordinates of k are in the reciprocal axes of the conventional cell."], "values": {"band_gap_eV": 2.6, "gap_type": "indirect", "valence_top_at": "Γ", "conduction_bottom_at": "zone-boundary point k = (0, 1, 0)", "least_direct_gap_eV": 2.65, "least_direct_gap_at": "zone-boundary point k = (0, 1, 0)", "band_gap_with_spin_orbit_eV": 2.54, "least_direct_gap_with_spin_orbit_eV": 2.65}, "structure": {"cell": {"a": 6.381, "b": 11.044, "c": 6.425, "beta": 109.45}, "sites": [["Li", "2a", 0, 0, 0], ["Li", "2d", 0, 0.5, 0.5], ["Li", "4g", 0, 0.334, 0], ["Hf", "4h", 0, 0.167, 0.5], ["S", "4i", 0.2329, 0, 0.7422], ["S", "8j", 0.2464, 0.1734, 0.2605]], "relaxed_in": "r²SCAN", "starting_structure": "a calculated one, made by putting other elements into a structure from the Materials Project or the Crystallography Open Database and relaxing it with the learned potential PET-OMat"}, "ground_state": {"method": "r²SCAN", "program": "dft", "energy_above_hull_meV_per_atom": 0, "band_gap_eV": 2.07, "band_gap_with_spin_orbit_eV": 2.03, "magnetic_order": "none"}, "run_times": {"this_property": ["HSE06 single point with band energies, 2 runs (12 atoms): 13 s (36 k-points, bands at 3 k-points) and 17 s (3×3×3 k-mesh, bands at 1 k-point) on 16 vCPUs (AMD EPYC).", "HSE06+SOC single point with band energies (12 atoms, 3×3×3 k-mesh, bands at 1 k-point): 84 s on 16 vCPUs (AMD EPYC).", "Together these used 30 vCPU-minutes."]}}